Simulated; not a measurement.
{"subject": "A step of wet etching: the Si–O bond of SiF₃–OAl(OH)₃⁻, attacked in water by H₃PO₄, with 3 further water molecules", "context": "The cluster is a free molecule that stands for one site of a silicate of Al, with no lattice to hold it. A metal starts with at most four neighbours here, fewer than it has in many solids, and so may react far more easily than its film. Its levels include its uptake of water, which is taken to be fast, so they aren't like for like with a nonmetal's. It can take up only the case's own few waters, which it shares with any second metal, so it may still have too few. The etchant is met in hot phosphoric acid. Clusters and etchants are crossed systematically, so this needn't be a workable etch, and one step's rate isn't a film's etch rate.", "cluster_smiles": "[OH][Al-]([OH])([OH])[O:2][Si:1](F)(F)F", "etchant_smiles": "[OH:3]P(O)(O)=O", "numbered_atoms": "1 is the centre, 2 leaves it, and 3 or an atom like it attacks. Protons on N, O, S and halogens are free to move, so the names are of the starting forms.", "total_charge": -1, "method": {"search": "A learned potential (OrbMol-v2), with a correction for the solvent that we fitted to DFT, searched at random for the complexes, intermediates and saddles, with protons passing directly or by way of the other molecules. It kept only paths on which the named etchant breaks the named bond, though a water may bind the centre too, and which leave the cluster's other bonds whole. So an attack by another of the molecules, on another bond or on a capping group may be faster. It also left out structures with a further bridge to a metal, which can be much lower. Most of that search ran on a quicker network that we taught to copy the potential, which then refined the lowest. A second search tried more of the waters on each metal, and other ways of sharing them and their protons, at the minima and saddles of the likelier paths, and a third did so again at those that then seemed to decide the barrier. DFT converged those that seemed clearly lower, and ωB97M-V chose among them. B3LYP-D4 binds each of a metal's ligands about 10 kJ/mol more weakly than ωB97M-V. That, and its liking for H₃O⁺, were then allowed for in choosing those forms, the paths and the side wells. All structures are closed shells, so no path by way of radicals, or of the solid's own electrons and holes, was searched.", "structures_and_vibrations": "B3LYP-D4 in PySCF, in a C-PCM continuum of water with SMD's radii (but at least 2 Å for metals), then converged the lowest candidates, followed each saddle downhill to both its ends by relaxations in short steps, and gave the vibrations, by differences of its forces. Its basis is def2-SVP on H to F, and def2-TZVP on heavier atoms without the main groups' f functions, with diffuse functions on N, chalcogens and halogens. Every structure, vibration and energy here is from DFT or beyond. ", "energies": "Final energies are single points by PySCF, in the def2-TZVPD basis with density fitting, in SMD's continuum of water at 25 °C, with SMD18's radii for Br and I and at least 2 Å for each metal. Elements past Kr have def2's scalar-relativistic core potentials, and there is no other relativity, no spin–orbit coupling and no counterpoise correction. The second continuum is C-PCM, with 1.2 times the van der Waals radii (1.32 Å for H, and at least 2.4 Å for metals) and no surface tensions. The values in a vacuum are on the same structures. There most ions with two or more negative charges don't bind their last electrons, which only the basis holds in. CCSD(T) is a composite estimate of its basis limit in a vacuum, with ωB97M-V's solvation energy added: Hartree–Fock in quadruple zeta, MP2's correlation extrapolated from triple and quadruple zeta (both by PySCF), and Psi4's DLPNO-CCSD(T) less its local MP2 in triple zeta, with its normal cut-offs, but for a tight one on pairs and looser ones on triples. The bases are jun-cc-pV(n+d)Z for H, B to F and Al to Cl, cc-pwCVnZ for the d block, and aug-cc-pwCVnZ less its highest diffuse shell for the heavier p block, with core potentials from Cu on. The d block's outer cores and the heavier p block's d shells are correlated, and other cores are frozen. On 14 small reactions of ours, the local approximation was 0.014 eV (0.6% of their mean size) from canonical CCSD(T) on average, and at most 0.04 eV (3%), and bound every complex a little too weakly.", "charges_and_bond_orders": "Charges, Wiberg's bond orders (both in intrinsic atomic orbitals) and frontier levels are ωB97M-V's in SMD. Atoms are numbered by their lines in that point's own structure, and angles are in degrees.", "free_energies": "A free energy adds to each method's energy the zero-point and thermal terms of a rigid rotor and harmonic oscillator, with Grimme's free-rotor entropy for soft modes, at 1 mol/L. Each state is the lowest arrangement that was found for it, with no symmetry number or entropy of conformers, so values are for one bond. Changes of conformer and of hydrogen bonds, the moves of protons away from an intermediate's centre or within the reactants' and products' complexes, and a metal's uptake of water are all taken to be fast.", "barriers_and_rates": "The barrier is the largest rise in free energy along the path, from the separate reactants, their complex, or any intermediate that is reached before that rise's top. B3LYP-D4, with estimated thermal terms, judges which minima off the path are so reached. But where such a minimum seemed deep enough to raise the barrier, and its way in lay within about 30 kJ/mol of that top, ωB97M-V at 25 °C settles it for all methods. Every method's barrier is along the path that is lowest by ωB97M-V, which needn't be its own lowest. Rates are Eyring's, with no tunnelling or recrossing. The continuum is that of pure water at 25 °C at every temperature, which is a rough stand-in for a hot or concentrated bath, and its own entropy is counted in the energy. Bringing molecules together costs a gas's entropy here, so a barrier from the separate reactants probably grows too fast with temperature, by roughly 15 kJ/mol in 100 K, and these rates give no reliable activation energy."}, "known_errors": "These calculations missed their check against measurements, in every method. On 31 measured rates of molecules in water, ωB97M-V's barriers are 13 kJ/mol (17%) off on average, which is over a hundredfold in rate. It orders 49 of 53 clearly different pairs of molecules' rates rightly, but its differences are about as far off as the measured ones are large. Against 19 etch rates of Si, Ge and their compounds, each taken as one site's barrier, it's 27 kJ/mol (30%) off, and orders only 16 of 21 clear pairs rightly, so it doesn't predict selectivities. Its 22 activation energies are 30 kJ/mol (51%) too low on average. No molecule tested an oxidation, fluoride's attack on Si, or any bond of Si or Ge but Si–O, and nothing tested HfO₂, ZrO₂, a low-k film or any III–V compound but AlN. For Si–O bonds, ωB97M-V's barriers are 13 kJ/mol (19%) too high on average for four methylsiloxanes with H₃O⁺ and OH⁻, but 30 (30%) too low against six etch rates of silica. In our own tests, three new searches in place of the one, with an earlier and less thorough way of following them up, moved 102 barriers by 4 kJ/mol (6%) on average, 13 of them by over 10, and by at most 26. Converging and vibrating the structures again in a triple-zeta basis on every atom moved 21 smaller cases' barriers by 1.2 kJ/mol (1.4%) on average, and by at most 4. The forces leave out the grid's response. Adding it, on a finer grid, moved 34 structures' free energies by 0.3 kJ/mol on average (0.4% of a typical barrier), and by at most 3.", "separate_reactants": {"about": "The zero of every level is the cluster alone at 1 mol/L, and the etchant together with its waters at 1 mol/L, each in the continuum. Its metal has taken up no more water there, so the other levels include any that it then binds.", "cluster": {"centre": "Si6", "centre's_charge": 2.12, "centre's_neighbours": [{"atoms": "Si6–O5", "group": "O(Al), which leaves", "length_ang": 1.558, "bond_order": 0.91, "charge": -1.07, "hydrogen_bonds_accepted": 0}, {"atoms": "Si6–F7", "group": "F", "length_ang": 1.598, "bond_order": 0.64, "charge": -0.58, "hydrogen_bonds_accepted": 0, "angle_from_the_leaving_atom": 114}, {"atoms": "Si6–F8", "group": "F", "length_ang": 1.596, "bond_order": 0.64, "charge": -0.58, "hydrogen_bonds_accepted": 0, "angle_from_the_leaving_atom": 113}, {"atoms": "Si6–F9", "group": "F", "length_ang": 1.598, "bond_order": 0.64, "charge": -0.58, "hydrogen_bonds_accepted": 0, "angle_from_the_leaving_atom": 114}], "highest_filled_eV": -10.439, "lowest_empty_eV": 0.563}, "etchant_with_its_waters": {"molecules": "H₃PO₄ + 3 H₂O", "highest_filled_eV": -11.023, "imaginary_modes_counted_as_real_per_cm": ["14i"]}}, "mechanism": "associative: the centre takes a new group, and the bond breaks afterwards", "lowest_path_found": [{"point": "the reactants' complex", "molecules": "AlSiH₃O₄F₃⁻ + H₃PO₄ + 3 H₂O", "free_energy_at_25_C_kJ_per_mol": {"ωB97M-V": -10.4, "PBE0-D3(BJ)": -18.6, "r²SCAN-D4": -24.4, "LC-ωPBE-D3(BJ)": -11.3, "ωB97M-V in C-PCM": -21.2}, "energy_without_thermal_terms_by_ωB97M-V_kJ_per_mol": -82.5, "centre": "Si6", "centre's_charge": 2.11, "centre's_neighbours": [{"atoms": "Si6–O5", "group": "O(Al), which leaves", "length_ang": 1.559, "bond_order": 0.9, "charge": -1.06, "hydrogen_bonds_accepted": 0}, {"atoms": "Si6–F7", "group": "F", "length_ang": 1.593, "bond_order": 0.64, "charge": -0.57, "hydrogen_bonds_accepted": 0, "angle_from_the_leaving_atom": 115}, {"atoms": "Si6–F8", "group": "F", "length_ang": 1.595, "bond_order": 0.64, "charge": -0.57, "hydrogen_bonds_accepted": 0, "angle_from_the_leaving_atom": 115}, {"atoms": "Si6–F9", "group": "F", "length_ang": 1.599, "bond_order": 0.64, "charge": -0.58, "hydrogen_bonds_accepted": 0, "angle_from_the_leaving_atom": 112}]}, {"point": "saddle 1", "what": "Between the two ends of its descents, Si6–O14 forms.", "unstable_mode_per_cm": "181i", "that_mode_mostly_changes": ["Si6–O14"], "free_energy_at_25_C_kJ_per_mol": {"ωB97M-V": 9.6, "PBE0-D3(BJ)": 13.7, "r²SCAN-D4": 1.8, "LC-ωPBE-D3(BJ)": 11.2, "ωB97M-V in C-PCM": 3.7}, "energy_without_thermal_terms_by_ωB97M-V_kJ_per_mol": -75.9, "centre": "Si6", "centre's_charge": 2.03, "centre's_neighbours": [{"atoms": "Si6–O5", "group": "O(Al), which leaves", "length_ang": 1.572, "bond_order": 0.86, "charge": -1.06, "hydrogen_bonds_accepted": 0}, {"atoms": "Si6–F7", "group": "F", "length_ang": 1.613, "bond_order": 0.62, "charge": -0.59, "hydrogen_bonds_accepted": 0, "angle_from_the_leaving_atom": 121}, {"atoms": "Si6–F8", "group": "F", "length_ang": 1.612, "bond_order": 0.61, "charge": -0.59, "hydrogen_bonds_accepted": 0, "angle_from_the_leaving_atom": 122}, {"atoms": "Si6–F9", "group": "F", "length_ang": 1.653, "bond_order": 0.57, "charge": -0.62, "hydrogen_bonds_accepted": 0, "angle_from_the_leaving_atom": 101}, {"atoms": "Si6–O14", "group": "O(P)", "length_ang": 2.227, "bond_order": 0.24, "charge": -1.0, "hydrogen_bonds_accepted": 1, "angle_from_the_leaving_atom": 88}]}, {"point": "intermediate 1", "what": "an adduct", "molecules": "AlSiH₁₀PO₁₀F₃⁻ + H₂O", "free_energy_at_25_C_kJ_per_mol": {"ωB97M-V": -8.6, "PBE0-D3(BJ)": 4.9, "r²SCAN-D4": -11.6, "LC-ωPBE-D3(BJ)": -6.8, "ωB97M-V in C-PCM": -6.9}, "energy_without_thermal_terms_by_ωB97M-V_kJ_per_mol": -102.9, "centre": "Si6", "centre's_charge": 1.97, "centre's_neighbours": [{"atoms": "Si6–O5", "group": "O(Al), which leaves", "length_ang": 1.592, "bond_order": 0.82, "charge": -1.08, "hydrogen_bonds_accepted": 0}, {"atoms": "Si6–F7", "group": "F", "length_ang": 1.639, "bond_order": 0.58, "charge": -0.6, "hydrogen_bonds_accepted": 0, "angle_from_the_leaving_atom": 123}, {"atoms": "Si6–F8", "group": "F", "length_ang": 1.635, "bond_order": 0.59, "charge": -0.6, "hydrogen_bonds_accepted": 0, "angle_from_the_leaving_atom": 123}, {"atoms": "Si6–F9", "group": "F", "length_ang": 1.805, "bond_order": 0.42, "charge": -0.61, "hydrogen_bonds_accepted": 2, "angle_from_the_leaving_atom": 91}, {"atoms": "Si6–O14", "group": "O(P)", "length_ang": 1.777, "bond_order": 0.53, "charge": -1.0, "hydrogen_bonds_accepted": 0, "angle_from_the_leaving_atom": 96}], "imaginary_modes_counted_as_real_per_cm": ["56i"]}, {"point": "saddle 2", "what": "Between the two ends of its descents, H21 moves from O15 to O5.", "unstable_mode_per_cm": "450i", "that_mode_mostly_changes": ["O5–H21", "O15–H21"], "free_energy_at_25_C_kJ_per_mol": {"ωB97M-V": 10.4, "PBE0-D3(BJ)": 0.8, "r²SCAN-D4": -8.3, "LC-ωPBE-D3(BJ)": 3.3, "ωB97M-V in C-PCM": 3.0}, "energy_without_thermal_terms_by_ωB97M-V_kJ_per_mol": -57.2, "note": "By ωB97M-V, with the thermal terms, it lies under a neighbouring minimum, and so is no barrier from that side.", "centre": "Si6", "centre's_charge": 2.02, "centre's_neighbours": [{"atoms": "Si6–O5", "group": "O(Al), which leaves", "length_ang": 1.666, "bond_order": 0.66, "charge": -0.97, "hydrogen_bonds_accepted": 1}, {"atoms": "Si6–F7", "group": "F", "length_ang": 1.636, "bond_order": 0.59, "charge": -0.6, "hydrogen_bonds_accepted": 0, "angle_from_the_leaving_atom": 119}, {"atoms": "Si6–F8", "group": "F", "length_ang": 1.692, "bond_order": 0.53, "charge": -0.64, "hydrogen_bonds_accepted": 0, "angle_from_the_leaving_atom": 91}, {"atoms": "Si6–F9", "group": "F", "length_ang": 1.637, "bond_order": 0.6, "charge": -0.6, "hydrogen_bonds_accepted": 0, "angle_from_the_leaving_atom": 121}, {"atoms": "Si6–O12", "group": "O(P)", "length_ang": 1.763, "bond_order": 0.51, "charge": -0.98, "hydrogen_bonds_accepted": 0, "angle_from_the_leaving_atom": 91}], "other_changing_bonds": [{"atoms": "O5–H21", "length_ang": 1.254, "bond_order": 0.36}, {"atoms": "O15–H21", "length_ang": 1.17, "bond_order": 0.46}], "other_imaginary_modes_counted_as_real_per_cm": ["16i"]}, {"point": "intermediate 2", "what": "an adduct", "molecules": "AlSiH₈PO₉F₃⁻ + 2 H₂O", "free_energy_at_25_C_kJ_per_mol": {"ωB97M-V": 12.0, "PBE0-D3(BJ)": 13.8, "r²SCAN-D4": 1.9, "LC-ωPBE-D3(BJ)": 9.5, "ωB97M-V in C-PCM": 15.0}, "energy_without_thermal_terms_by_ωB97M-V_kJ_per_mol": -81.0, "centre": "Si6", "centre's_charge": 2.02, "centre's_neighbours": [{"atoms": "Si6–O5", "group": "OH(Al), which leaves", "length_ang": 1.709, "bond_order": 0.59, "charge": -0.88, "hydrogen_bonds_accepted": 0}, {"atoms": "Si6–F7", "group": "F", "length_ang": 1.71, "bond_order": 0.49, "charge": -0.61, "hydrogen_bonds_accepted": 1, "angle_from_the_leaving_atom": 88}, {"atoms": "Si6–F8", "group": "F", "length_ang": 1.68, "bond_order": 0.53, "charge": -0.64, "hydrogen_bonds_accepted": 0, "angle_from_the_leaving_atom": 90}, {"atoms": "Si6–F9", "group": "F", "length_ang": 1.634, "bond_order": 0.61, "charge": -0.59, "hydrogen_bonds_accepted": 0, "angle_from_the_leaving_atom": 126}, {"atoms": "Si6–O12", "group": "O(P)", "length_ang": 1.659, "bond_order": 0.66, "charge": -1.0, "hydrogen_bonds_accepted": 0, "angle_from_the_leaving_atom": 117}]}, {"point": "saddle 3", "what": "Between the two ends of its descents, Si6–O16 forms.", "unstable_mode_per_cm": "63i", "that_mode_mostly_changes": ["Si6–O16"], "free_energy_at_25_C_kJ_per_mol": {"ωB97M-V": 19.2, "PBE0-D3(BJ)": 18.4, "r²SCAN-D4": 10.4, "LC-ωPBE-D3(BJ)": 16.3, "ωB97M-V in C-PCM": 8.7}, "energy_without_thermal_terms_by_ωB97M-V_kJ_per_mol": -60.7, "centre": "Si6", "centre's_charge": 2.03, "centre's_neighbours": [{"atoms": "Si6–O5", "group": "OH(Al), which leaves", "length_ang": 1.723, "bond_order": 0.56, "charge": -0.86, "hydrogen_bonds_accepted": 0}, {"atoms": "Si6–F7", "group": "F", "length_ang": 1.622, "bond_order": 0.6, "charge": -0.6, "hydrogen_bonds_accepted": 0, "angle_from_the_leaving_atom": 108}, {"atoms": "Si6–F8", "group": "F", "length_ang": 1.669, "bond_order": 0.56, "charge": -0.62, "hydrogen_bonds_accepted": 0, "angle_from_the_leaving_atom": 88}, {"atoms": "Si6–F9", "group": "F", "length_ang": 1.641, "bond_order": 0.59, "charge": -0.6, "hydrogen_bonds_accepted": 0, "angle_from_the_leaving_atom": 145}, {"atoms": "Si6–O12", "group": "O(P)", "length_ang": 1.727, "bond_order": 0.54, "charge": -0.98, "hydrogen_bonds_accepted": 0, "angle_from_the_leaving_atom": 85}, {"atoms": "Si6–O16", "group": "OH₂", "length_ang": 3.18, "bond_order": 0.04, "charge": -0.82, "hydrogen_bonds_accepted": 0, "angle_from_the_leaving_atom": 74}]}, {"point": "intermediate 3", "what": "an adduct", "molecules": "AlSiH₈PO₉F₃⁻ + 2 H₂O", "free_energy_at_25_C_kJ_per_mol": {"ωB97M-V": -8.2, "PBE0-D3(BJ)": -5.0, "r²SCAN-D4": -14.1, "LC-ωPBE-D3(BJ)": -11.4, "ωB97M-V in C-PCM": -15.1}, "energy_without_thermal_terms_by_ωB97M-V_kJ_per_mol": -98.8, "centre": "Si6", "centre's_charge": 1.96, "centre's_neighbours": [{"atoms": "Si6–O5", "group": "OH(Al), which leaves", "length_ang": 1.836, "bond_order": 0.44, "charge": -0.85, "hydrogen_bonds_accepted": 0}, {"atoms": "Si6–F7", "group": "F", "length_ang": 1.675, "bond_order": 0.54, "charge": -0.63, "hydrogen_bonds_accepted": 0, "angle_from_the_leaving_atom": 91}, {"atoms": "Si6–F8", "group": "F", "length_ang": 1.683, "bond_order": 0.53, "charge": -0.64, "hydrogen_bonds_accepted": 0, "angle_from_the_leaving_atom": 87}, {"atoms": "Si6–F9", "group": "F", "length_ang": 1.674, "bond_order": 0.54, "charge": -0.63, "hydrogen_bonds_accepted": 0, "angle_from_the_leaving_atom": 175}, {"atoms": "Si6–O12", "group": "O(P)", "length_ang": 1.752, "bond_order": 0.51, "charge": -0.99, "hydrogen_bonds_accepted": 0, "angle_from_the_leaving_atom": 88}, {"atoms": "Si6–O16", "group": "OH₂", "length_ang": 1.884, "bond_order": 0.41, "charge": -0.71, "hydrogen_bonds_accepted": 0, "angle_from_the_leaving_atom": 87}]}, {"point": "saddle 4", "what": "Between the two ends of its descents, H26 moves from O16 to O3.", "unstable_mode_per_cm": "512i", "that_mode_mostly_changes": ["O16–H26", "O3–H26"], "free_energy_at_25_C_kJ_per_mol": {"ωB97M-V": -1.0, "PBE0-D3(BJ)": -0.9, "r²SCAN-D4": -9.9, "LC-ωPBE-D3(BJ)": -8.5, "ωB97M-V in C-PCM": -3.2}, "energy_without_thermal_terms_by_ωB97M-V_kJ_per_mol": -73.3, "centre": "Si6", "centre's_charge": 1.96, "centre's_neighbours": [{"atoms": "Si6–O5", "group": "OH(Al), which leaves", "length_ang": 1.888, "bond_order": 0.4, "charge": -0.86, "hydrogen_bonds_accepted": 0}, {"atoms": "Si6–F7", "group": "F", "length_ang": 1.681, "bond_order": 0.53, "charge": -0.64, "hydrogen_bonds_accepted": 0, "angle_from_the_leaving_atom": 179}, {"atoms": "Si6–F8", "group": "F", "length_ang": 1.692, "bond_order": 0.52, "charge": -0.64, "hydrogen_bonds_accepted": 0, "angle_from_the_leaving_atom": 88}, {"atoms": "Si6–F9", "group": "F", "length_ang": 1.685, "bond_order": 0.53, "charge": -0.64, "hydrogen_bonds_accepted": 0, "angle_from_the_leaving_atom": 87}, {"atoms": "Si6–O12", "group": "O(P)", "length_ang": 1.764, "bond_order": 0.5, "charge": -0.99, "hydrogen_bonds_accepted": 0, "angle_from_the_leaving_atom": 88}, {"atoms": "Si6–O16", "group": "OH", "length_ang": 1.799, "bond_order": 0.49, "charge": -0.8, "hydrogen_bonds_accepted": 1, "angle_from_the_leaving_atom": 88}], "other_changing_bonds": [{"atoms": "O3–H26", "length_ang": 1.166, "bond_order": 0.45}, {"atoms": "O16–H26", "length_ang": 1.256, "bond_order": 0.37}], "other_imaginary_modes_counted_as_real_per_cm": ["90i"]}, {"point": "intermediate 4", "what": "an adduct", "molecules": "AlSiH₈PO₉F₃⁻ + 2 H₂O", "free_energy_at_25_C_kJ_per_mol": {"ωB97M-V": -3.5, "PBE0-D3(BJ)": -1.8, "r²SCAN-D4": -11.3, "LC-ωPBE-D3(BJ)": -8.3, "ωB97M-V in C-PCM": -9.4}, "energy_without_thermal_terms_by_ωB97M-V_kJ_per_mol": -87.6, "centre": "Si6", "centre's_charge": 1.95, "centre's_neighbours": [{"atoms": "Si6–O5", "group": "OH(Al), which leaves", "length_ang": 1.864, "bond_order": 0.41, "charge": -0.86, "hydrogen_bonds_accepted": 0}, {"atoms": "Si6–F7", "group": "F", "length_ang": 1.684, "bond_order": 0.53, "charge": -0.64, "hydrogen_bonds_accepted": 0, "angle_from_the_leaving_atom": 177}, {"atoms": "Si6–F8", "group": "F", "length_ang": 1.689, "bond_order": 0.52, "charge": -0.64, "hydrogen_bonds_accepted": 0, "angle_from_the_leaving_atom": 88}, {"atoms": "Si6–F9", "group": "F", "length_ang": 1.728, "bond_order": 0.48, "charge": -0.61, "hydrogen_bonds_accepted": 1, "angle_from_the_leaving_atom": 87}, {"atoms": "Si6–O10", "group": "O(P)", "length_ang": 1.78, "bond_order": 0.48, "charge": -0.98, "hydrogen_bonds_accepted": 0, "angle_from_the_leaving_atom": 85}, {"atoms": "Si6–O16", "group": "OH", "length_ang": 1.758, "bond_order": 0.56, "charge": -0.88, "hydrogen_bonds_accepted": 1, "angle_from_the_leaving_atom": 89}]}, {"point": "saddle 5", "what": "Between the two ends of its descents, Si6–O5 breaks.", "unstable_mode_per_cm": "58i", "that_mode_mostly_changes": ["O5–Si6"], "free_energy_at_25_C_kJ_per_mol": {"ωB97M-V": 27.7, "PBE0-D3(BJ)": 28.6, "r²SCAN-D4": 19.9, "LC-ωPBE-D3(BJ)": 26.6, "ωB97M-V in C-PCM": 24.4}, "energy_without_thermal_terms_by_ωB97M-V_kJ_per_mol": -59.1, "centre": "Si6", "centre's_charge": 1.98, "centre's_neighbours": [{"atoms": "Si6–O5", "group": "OH(Al), which leaves", "length_ang": 2.558, "bond_order": 0.12, "charge": -0.88, "hydrogen_bonds_accepted": 1}, {"atoms": "Si6–F7", "group": "F", "length_ang": 1.637, "bond_order": 0.58, "charge": -0.61, "hydrogen_bonds_accepted": 0, "angle_from_the_leaving_atom": 174}, {"atoms": "Si6–F8", "group": "F", "length_ang": 1.689, "bond_order": 0.52, "charge": -0.6, "hydrogen_bonds_accepted": 1, "angle_from_the_leaving_atom": 82}, {"atoms": "Si6–F9", "group": "F", "length_ang": 1.662, "bond_order": 0.56, "charge": -0.62, "hydrogen_bonds_accepted": 0, "angle_from_the_leaving_atom": 76}, {"atoms": "Si6–O14", "group": "O(P)", "length_ang": 1.745, "bond_order": 0.55, "charge": -0.99, "hydrogen_bonds_accepted": 0, "angle_from_the_leaving_atom": 85}, {"atoms": "Si6–O15", "group": "OH", "length_ang": 1.708, "bond_order": 0.62, "charge": -0.87, "hydrogen_bonds_accepted": 1, "angle_from_the_leaving_atom": 83}]}, {"point": "the products' complex", "molecules": "SiH₃PO₅F₃⁻ + AlH₅O₄ + 2 H₂O", "free_energy_at_25_C_kJ_per_mol": {"ωB97M-V": -1.4, "PBE0-D3(BJ)": -7.9, "r²SCAN-D4": -13.4, "LC-ωPBE-D3(BJ)": -5.6, "ωB97M-V in C-PCM": -1.3}, "energy_without_thermal_terms_by_ωB97M-V_kJ_per_mol": -87.3, "centre": "Si6", "centre's_charge": 2.01, "centre's_neighbours": [{"atoms": "Si6–O5", "group": "OH(Al), which leaves", "length_ang": 4.175, "bond_order": 0, "charge": -0.91, "hydrogen_bonds_accepted": 1}, {"atoms": "Si6–F7", "group": "F", "length_ang": 1.701, "bond_order": 0.49, "charge": -0.62, "hydrogen_bonds_accepted": 1}, {"atoms": "Si6–F8", "group": "F", "length_ang": 1.69, "bond_order": 0.52, "charge": -0.64, "hydrogen_bonds_accepted": 0}, {"atoms": "Si6–F9", "group": "F", "length_ang": 1.635, "bond_order": 0.61, "charge": -0.6, "hydrogen_bonds_accepted": 0}, {"atoms": "Si6–O12", "group": "O(P)", "length_ang": 1.676, "bond_order": 0.62, "charge": -0.98, "hydrogen_bonds_accepted": 0}, {"atoms": "Si6–O16", "group": "OH", "length_ang": 1.677, "bond_order": 0.68, "charge": -0.87, "hydrogen_bonds_accepted": 1}]}], "barrier": {"at_25_C_kJ_per_mol": {"ωB97M-V": 38.1, "PBE0-D3(BJ)": 47.2, "r²SCAN-D4": 44.3, "LC-ωPBE-D3(BJ)": 38.0, "ωB97M-V in C-PCM": 45.6}, "range_over_the_methods_kJ_per_mol": 9.2, "that_range_as_percent_of_ωB97M-V's_barrier": 24, "by_ωB97M-V_it_runs": "from the reactants' complex to saddle 5", "its_parts_by_ωB97M-V_kJ_per_mol": {"energy_in_a_vacuum": 96.7, "the_continuum": -73.4, "zero_point_energy": 6.9, "thermal_enthalpy": -5.9, "minus_T_times_entropy": 13.7}, "the_same_rise_by_the_structures'_B3LYP-D4_kJ_per_mol": 44.8}, "rates": [{"celsius": 25, "barrier_by_ωB97M-V_kJ_per_mol": 38.1, "log10_of_the_rate_per_second_with_1_mol_per_L_of_etchant": {"ωB97M-V": 6.1, "PBE0-D3(BJ)": 4.5, "r²SCAN-D4": 5.0, "LC-ωPBE-D3(BJ)": 6.1, "ωB97M-V in C-PCM": 4.8}}, {"celsius": 80, "barrier_by_ωB97M-V_kJ_per_mol": 41.8, "log10_of_the_rate_per_second_with_1_mol_per_L_of_etchant": {"ωB97M-V": 6.7, "PBE0-D3(BJ)": 5.6, "r²SCAN-D4": 6.0, "LC-ωPBE-D3(BJ)": 6.8, "ωB97M-V in C-PCM": 5.9}}, {"celsius": 160, "barrier_by_ωB97M-V_kJ_per_mol": 62.3, "log10_of_the_rate_per_second_with_1_mol_per_L_of_etchant": {"ωB97M-V": 5.4, "PBE0-D3(BJ)": 5.3, "r²SCAN-D4": 6.4, "LC-ωPBE-D3(BJ)": 5.6, "ωB97M-V in C-PCM": 5.8}}], "net_reaction": {"about": "That bond's reaction with the neutral reagent, between separate molecules in the continuum with no explicit water, each at 1 mol/L but for water, which is pure. Against eight measured equilibria, ωB97M-V's net reactions are 28 kJ/mol (109%) too favourable for the four in which HF replaces a borate's OH, and 6 (47%) off on average for the rest.", "smiles": "O=P(O)(O)O + [OH][Al-]([OH])([OH])[O][Si](F)(F)F >> O=P(O)(O)O[Si](F)(F)F + [OH][Al-]([OH])([OH])[OH]", "free_energy_at_25_C_kJ_per_mol": {"ωB97M-V": 65.9, "PBE0-D3(BJ)": 65.9, "r²SCAN-D4": 66.3, "LC-ωPBE-D3(BJ)": 65.9, "CCSD(T)": 65.2, "ωB97M-V in C-PCM": 73.1}, "energy_without_thermal_terms_by_ωB97M-V_kJ_per_mol": 68.8}, "other_saddles_or_held_points": {"about": "These are the structures' own B3LYP-D4 energies, with no thermal terms, above the reactants' complex. None is on the paths above.", "list": [{"between": ["the products' complex", "intermediate 3"], "is_a_saddle": true, "energy_kJ_per_mol": 36.9, "changing_bonds_ang": ["O–H 1.08", "O–Si 2.45", "O–H 1.39"]}]}, "starts_in_the_search": 10028, "series": ["SiF₃ bound to a metal through O, in which what changes is the group that leaves", "SiF₃–OAl(OH)₃⁻ with each etchant"], "structures_ang": {"the separate cluster": ["O 0.251 -2.319 -0.936", "Al 0.578 -0.609 -0.702", "O 2.330 -0.507 -0.770", "O -0.281 0.478 -1.791", "O -0.008 -0.087 0.903", "Si -0.920 0.915 1.673", "F -2.454 0.888 1.229", "F -0.944 0.640 3.246", "F -0.482 2.444 1.530", "H -0.675 -2.593 -0.948", "H 2.725 0.372 -0.695", "H -0.120 0.378 -2.739"], "the reactants' complex": ["O -0.848 -1.054 -2.586", "Al 0.637 -0.091 -2.423", "O 1.458 0.238 -3.924", "O 0.165 1.362 -1.509", "O 1.781 -0.951 -1.396", "Si 2.138 -2.092 -0.397", "F 2.381 -1.608 1.102", "F 1.073 -3.276 -0.319", "F 3.507 -2.820 -0.789", "O -2.425 -1.298 -0.623", "P -1.992 -0.445 0.613", "O -0.581 -1.025 1.005", "O -1.768 1.045 0.154", "O -3.000 -0.481 1.707", "O 1.649 2.048 0.710", "O 0.589 0.499 2.710", "O -1.923 1.172 3.721", "H -0.792 -1.877 -3.092", "H 0.962 0.658 -4.639", "H 0.013 2.171 -2.019", "H -1.785 -1.228 -1.446", "H -0.082 -0.465 1.706", "H -1.009 1.190 -0.519", "H 1.171 1.782 -0.114", "H 2.571 1.791 0.559", "H 0.967 1.150 2.068", "H -0.212 0.913 3.108", "H -2.243 2.073 3.568", "H -2.403 0.618 3.063"], "saddle 1": ["O 2.182 0.163 1.725", "Al 1.721 -0.743 -0.001", "O 0.477 -1.723 0.855", "O 3.380 -1.324 -0.173", "O 1.143 0.807 -0.601", "Si 0.283 2.041 -1.057", "F 0.248 3.398 -0.187", "F -1.012 1.865 -2.001", "F 1.233 2.675 -2.252", "O -2.290 1.795 2.738", "P -1.075 1.151 1.917", "O 0.189 1.669 2.538", "O -1.255 -0.401 2.167", "O -1.257 1.436 0.434", "O 1.352 -1.573 -1.752", "O -1.057 -1.453 -2.750", "O -2.703 -0.474 -0.854", "H 2.459 -0.413 2.455", "H 0.020 -2.372 0.303", "H 3.993 -1.093 0.535", "H -3.168 1.613 2.363", "H -0.569 -0.975 1.639", "H 1.466 0.769 2.095", "H 1.661 -2.482 -1.881", "H 0.421 -1.519 -2.139", "H -1.102 -0.833 -3.494", "H -1.680 -1.087 -2.064", "H -2.191 0.231 -0.381", "H -2.869 -1.149 -0.179"], "intermediate 1": ["O 1.497 0.689 1.465", "Al 1.234 -0.579 -0.022", "O 0.441 -1.921 1.188", "O -0.291 -0.629 -3.586", "O -0.408 0.072 -0.253", "Si -1.447 1.235 -0.572", "F -1.190 2.798 -0.151", "F -2.778 1.005 -1.494", "F -0.593 1.639 -2.110", "O -1.790 -1.081 2.253", "P -1.922 0.423 2.252", "O -3.151 0.724 3.258", "O -0.701 1.191 2.716", "O -2.440 0.982 0.879", "O 0.956 -1.794 -1.554", "O 2.889 -1.268 0.111", "O 1.884 0.869 -1.292", "H 2.196 0.509 2.111", "H -0.422 -1.624 1.631", "H -1.154 -1.019 -3.796", "H 1.015 -2.288 1.877", "H -3.335 1.671 3.372", "H 0.649 0.901 1.990", "H 1.759 -2.223 -1.887", "H 0.476 -1.410 -2.346", "H -0.493 0.233 -3.160", "H 3.440 -0.979 0.848", "H 2.553 0.620 -1.949", "H 1.123 1.255 -1.781"], "saddle 2": ["O 0.923 0.157 -2.516", "Al 0.674 0.255 -0.771", "O 0.381 1.899 -0.224", "O 2.126 -0.308 0.071", "O -0.761 -0.812 -0.509", "Si -1.406 -1.387 0.916", "F -0.754 -2.717 1.610", "F -2.481 -2.382 0.069", "F -2.690 -0.658 1.622", "O 0.126 -1.275 4.212", "P 0.581 -0.405 3.100", "O -0.341 -0.337 1.850", "O 1.995 -0.834 2.550", "O 0.706 1.080 3.618", "O -1.809 -1.646 -2.529", "O -1.087 0.163 -4.204", "O 1.692 2.743 1.902", "H 1.733 0.558 -2.860", "H -0.531 2.221 -0.215", "H 2.690 -0.933 -0.405", "H -1.312 -1.251 -1.546", "H 1.441 3.661 2.081", "H 2.108 -0.632 1.541", "H -2.765 -1.735 -2.380", "H -1.661 -0.939 -3.251", "H -0.281 0.287 -3.616", "H -1.589 0.990 -4.141", "H 1.095 1.754 2.958", "H 1.196 2.481 1.069"], "intermediate 2": ["O 1.307 1.810 -1.480", "Al 0.701 1.030 -0.024", "O 1.509 0.979 1.552", "O 1.519 -0.638 -0.552", "O -0.930 0.100 -0.105", "Si -1.910 -0.534 1.144", "F -1.543 0.866 2.055", "F -2.373 -1.788 0.126", "F -3.490 -0.200 1.396", "O 0.128 -3.405 3.299", "P 0.254 -2.256 2.356", "O -1.172 -1.528 2.249", "O 0.743 -2.545 0.951", "O 1.195 -1.155 3.026", "O -1.199 -0.871 -2.446", "O 0.784 0.436 -3.718", "O -0.310 2.657 0.532", "H 1.167 2.759 -1.589", "H 1.365 1.731 2.142", "H 2.485 -0.638 -0.634", "H -1.051 -0.358 -1.026", "H -0.806 3.128 -0.159", "H 1.257 -1.438 0.039", "H -0.483 -0.439 -2.989", "H -1.014 -1.822 -2.480", "H 1.014 1.008 -2.933", "H 0.470 1.049 -4.400", "H 1.345 -0.329 2.455", "H -0.965 2.390 1.211"], "saddle 3": ["O 0.393 -0.762 -2.979", "Al 0.594 -0.387 -1.277", "O 0.856 1.327 -0.961", "O 1.849 -1.338 -0.490", "O -1.123 -0.788 -0.740", "Si -1.796 -0.836 0.846", "F -1.753 -2.369 1.374", "F -3.300 -0.935 0.129", "F -2.460 0.066 2.046", "O 0.146 -1.197 3.766", "P 0.713 -0.468 2.608", "O -0.213 -0.365 1.353", "O 2.026 -1.119 2.035", "O 1.071 1.007 3.023", "O 2.167 2.350 1.116", "O -1.543 2.245 0.100", "O -2.249 -1.313 -3.024", "H 1.158 -0.798 -3.568", "H 1.037 1.873 -1.740", "H 1.964 -2.253 -0.782", "H -1.742 -0.982 -1.517", "H -1.328 -1.144 -3.343", "H 2.009 -1.238 1.007", "H 1.725 1.959 0.308", "H 3.106 2.123 1.032", "H -1.381 2.405 1.041", "H -0.666 1.978 -0.259", "H 1.528 1.555 2.291", "H -2.788 -0.599 -3.398"], "intermediate 3": ["O 0.659 -0.766 -3.729", "Al 0.645 -0.607 -1.999", "O 0.644 1.108 -1.553", "O 1.820 -1.582 -1.132", "O -0.982 -1.138 -1.359", "Si -1.958 -0.693 0.131", "F -2.138 -2.306 0.545", "F -3.324 -0.733 -0.852", "F -2.840 -0.141 1.442", "O -0.210 -1.875 3.190", "P 0.450 -1.301 1.992", "O -0.437 -0.534 0.986", "O 1.192 -2.439 1.189", "O 1.544 -0.234 2.410", "O 1.553 1.874 0.853", "O -1.715 1.110 -0.358", "O -0.982 2.709 1.603", "H 0.950 -1.603 -4.116", "H 0.825 1.761 -2.244", "H 2.760 -1.373 -1.226", "H -1.558 -1.530 -2.034", "H -0.025 2.515 1.467", "H 1.493 -2.134 0.257", "H 1.303 1.610 -0.076", "H 2.359 2.408 0.784", "H -1.568 1.709 0.440", "H -0.882 1.243 -0.903", "H 1.609 0.569 1.802", "H -1.184 2.373 2.490"], "saddle 4": ["O 0.128 -1.776 -2.771", "Al 0.280 -1.066 -1.199", "O -0.087 0.703 -1.175", "O 1.821 -1.452 -0.466", "O -0.968 -1.597 -0.008", "Si -1.814 -0.685 1.413", "F -2.580 0.113 2.678", "F -3.285 -1.292 0.838", "F -1.559 -2.068 2.341", "O 0.709 -0.570 4.167", "P 0.971 -0.321 2.728", "O -0.245 0.005 1.833", "O 1.717 -1.564 2.097", "O 1.922 0.934 2.562", "O 1.983 1.994 0.168", "O -1.976 0.735 0.320", "O -0.475 1.936 -3.496", "H -0.663 -1.585 -3.292", "H -0.224 1.171 -2.048", "H 2.645 -1.129 -0.855", "H -1.138 -2.549 0.045", "H 0.013 2.773 -3.560", "H 1.816 -1.526 1.081", "H 1.238 1.589 -0.334", "H 1.782 2.941 0.205", "H -1.023 0.833 -0.492", "H -2.801 0.712 -0.188", "H 1.948 1.342 1.637", "H -0.136 1.398 -4.230"], "intermediate 4": ["O 1.515 -0.865 -1.299", "Al 0.161 -0.054 -2.233", "O -1.279 -0.987 -1.907", "O 0.460 0.050 -3.932", "O 0.203 1.574 -1.469", "Si 0.486 2.034 0.315", "F 0.792 2.388 1.933", "F 1.160 3.487 -0.222", "F 2.029 1.268 0.182", "O -0.170 0.421 0.686", "P -1.366 -0.197 1.442", "O -1.051 -0.732 2.799", "O -1.903 -1.366 0.533", "O -2.480 0.922 1.494", "O 0.869 -2.859 0.145", "O -1.126 2.734 0.367", "O 1.314 -2.098 2.710", "H 1.938 -0.211 -0.689", "H -1.987 -1.014 -2.565", "H 1.180 0.611 -4.252", "H 1.273 -1.692 -0.720", "H 1.292 -2.836 3.338", "H -1.733 -1.221 -0.470", "H -0.103 -2.849 0.122", "H 1.086 -2.626 1.089", "H -1.141 3.617 0.761", "H 0.221 2.344 -2.057", "H -2.098 1.774 1.058", "H 0.458 -1.617 2.843"], "saddle 5": ["O -0.856 1.757 0.710", "Al -1.214 0.812 -0.823", "O -0.313 1.571 -2.122", "O -2.944 0.786 -0.898", "O -0.383 -0.743 -0.619", "Si 1.805 -0.814 0.704", "F 3.185 -1.015 1.563", "F 0.737 -0.941 2.005", "F 1.490 -2.409 0.363", "O 1.993 0.746 -2.864", "P 2.339 -0.715 -2.383", "O 3.493 -1.251 -3.140", "O 1.038 -1.590 -2.602", "O 2.581 -0.645 -0.851", "O 1.578 0.877 0.795", "O -1.939 -1.446 2.276", "O -2.425 1.188 2.681", "H 0.097 1.533 0.951", "H -0.538 2.464 -2.414", "H -3.373 0.400 -1.673", "H -1.451 1.585 1.521", "H -0.888 -1.446 -0.186", "H 0.343 -1.358 -1.901", "H 2.036 1.362 0.093", "H -2.091 -2.091 2.982", "H 1.079 1.106 -2.562", "H -0.965 -1.383 2.189", "H -2.089 1.458 3.550", "H -2.327 0.200 2.654"], "the products' complex": ["O 2.040 0.324 -3.067", "Al 1.141 -0.167 -1.665", "O -0.244 1.027 -1.624", "O 2.044 -0.064 -0.144", "O 0.382 -1.753 -1.685", "Si -2.237 -0.257 1.202", "F -1.637 1.310 1.477", "F -2.902 -1.791 0.948", "F -3.389 0.032 2.326", "O -0.236 -3.048 2.965", "P 0.061 -2.213 1.781", "O -0.768 -0.878 1.717", "O -0.181 -2.993 0.445", "O 1.552 -1.710 1.787", "O 0.391 3.386 -0.782", "O -2.422 0.145 -0.415", "O 1.043 1.997 1.454", "H 2.887 -0.102 -3.253", "H -0.055 1.990 -1.349", "H 1.783 -1.067 1.026", "H -0.252 -1.957 -2.387", "H 1.436 1.260 0.931", "H 0.041 -2.487 -0.434", "H 0.669 3.045 0.110", "H -0.359 3.977 -0.612", "H -1.101 0.738 -1.188", "H -2.805 -0.560 -0.958", "H 2.994 0.111 -0.216", "H 0.123 1.706 1.608"]}, "run_times": ["search by a learned potential (OrbMol-v2) plus a model of solvation (29 atoms): 1,324 s on 32 vCPUs (Intel Xeon).", "convergence of saddles, with the descents to their ends, by B3LYP-D4 in C-PCM water, in PySCF, 10 runs (29 atoms): 399 to 1,696 s each on 16 vCPUs (AMD EPYC, Intel Xeon).", "relaxation of the lowest candidates by B3LYP-D4 in C-PCM water, in PySCF, 10 runs (29 atoms): 418 to 940 s each on 16 vCPUs (AMD EPYC, Intel Xeon).", "search by a learned potential (OrbMol-v2) plus a model of solvation, 6 runs (11 to 29 atoms): 78 to 3,389 s each on 16 vCPUs (AMD EPYC, Intel Xeon).", "vibrations by B3LYP-D4 in C-PCM water, in PySCF, 14 runs (29 atoms): 835 to 2,360 s each on 32 vCPUs (AMD EPYC, Intel Xeon).", "def2-TZVPD single points in PySCF, in four functionals in SMD water, and in ωB97M-V also in C-PCM and a vacuum, 18 runs (29 atoms): 982 to 1,502 s each on 8 vCPUs (AMD EPYC, Intel Xeon).", "relaxation of the lowest candidates by B3LYP-D4 in C-PCM water, in PySCF, 6 runs (8 to 17 atoms): 66 to 437 s each on 4 vCPUs (AMD EPYC, Intel Xeon).", "vibrations by B3LYP-D4 in C-PCM water, in PySCF, 4 runs (11 to 17 atoms): 85 to 213 s each on 16 vCPUs (AMD EPYC).", "def2-TZVPD single points in PySCF, in four functionals in SMD water, and in ωB97M-V also in C-PCM and a vacuum, 6 runs (8 to 17 atoms): 91 to 436 s each on 4 vCPUs (AMD EPYC, Intel Xeon).", "search by a learned potential (OrbMol-v2) plus a model of solvation, 2 runs (8 to 9 atoms): 161 to 176 s each on 4 vCPUs (AMD EPYC).", "vibrations by B3LYP-D4 in C-PCM water, in PySCF, 2 runs (8 to 9 atoms): 79 to 126 s each on 4 vCPUs (AMD EPYC, Intel Xeon)."]}